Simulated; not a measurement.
{"formula": "Rb2RuTe3O12", "space_group": "R-3m", "property": "Mössbauer parameters", "of": {"nucleus": "99Ru"}, "method": {"name": "r²SCAN", "program": "dft", "known_error": "In our tests its isomer shifts missed 11 measured ones by 0.06 mm/s on average, of a range of 1.9."}, "notes": ["The parameters are for atoms at rest. Velocities are for the γ ray of 89.4 keV. The coupling is eQVzz, for the excited level's tabulated quadrupole moment Q of +231 mb (Stone, IAEA, INDC(NDS)-0833, 2021).", "The hyperfine field rests on the calculated magnetic order, leaves out its orbital and dipolar parts, which can be as large, and isn't given as a value. In our tests on two oxides, with parallel spins, it was 0.9 and 2.9 times the measured one.", "The isomer shift is against Ru metal, from the density at the nucleus by a straight line that is fitted to the measured shifts of 11 sites. Four of those are complex ions, which we calculated in salts of our own choice. We haven't compared this nucleus's calculated couplings with measured ones.", "Spin–orbit coupling is left out, which can move the gradients at and beside Te. In our tests it moved some heavy elements' by next to nothing, and Bi's in Bi₂Se₃ by over half.", "The gradients are those of the magnetic state, whose order, uneven filling of the orbitals or slight distortion can give a site a gradient or an asymmetry that the structure's symmetry forbids.", "The gradient at Ru depends on how its open d shell is filled, which spin–orbit coupling, left out here, can change. In our tests on four salts of Fe with nearly degenerate d orbitals, the splittings were mostly 1.6 to 3 times too large.", "The remaining notes are on the crystal's structure and ground state.", "The magnetic orders were compared without spin–orbit coupling, which is strong on Ru, and can change which is lowest.", "r²SCAN can choose the wrong magnetic order, or give one to a crystal that really has none."], "caution": "The crystal's structure or ground state is in some doubt; see the notes after the results.", "structure": {"cell": {"a": 7.234, "c": 17.207}, "sites": [["Rb", "6c", 0, 0, 0.373], ["Ru", "3a", 0, 0, 0], ["Te", "9d", 0.5, 0, 0.5], ["O", "18h", 0.1307, 0.8693, 0.1901], ["O", "18h", 0.1348, 0.8652, 0.9408]], "relaxed_in": "r²SCAN", "starting_structure": "a guess, made by putting other elements into another crystal's structure, and relaxing or resizing it with learned potentials"}, "values": {"sites": {"Ru": {"isomer_shift_mm_per_s": -0.22, "quadrupole_coupling_mm_per_s": -1.19, "Vzz_1e21_V_per_m2": -15.3, "asymmetry": 0, "Vzz_axis": "along c", "contact_hyperfine_field_T": null}}}, "ground_state": {"method": "r²SCAN", "program": "dft", "energy_above_hull_meV_per_atom": 0, "magnetic_order": "antiferromagnetic"}, "notes_on_the_results": {"notes": ["At Ru the calculation gives a contact hyperfine field of size 37.1 T.", "By Löwdin's projections, Ru's d orbitals hold 6.09 electrons, and dxy + dx²−y² − (dxz + dyz)/2 − dz² is −0.56, with z along the axis of Vzz. These counts move charge from anions to cations, so they compare only between sites with like neighbours, and to about 0.03 electron. A positive imbalance makes Vzz more positive, but uneven p orbitals, which aren't counted, often outweigh it.", "The remaining notes are on the crystal's structure and ground state.", "Without a U, the gap in r²SCAN of a compound with moments on an open d shell can be several times too narrow."]}, "run_times": {"this_property": ["r²SCAN single point with electric field gradients (36 atoms, 98 k-points, spin-polarised): 33 s on 16 vCPUs (Intel Xeon).", "r²SCAN single point (36 atoms, 98 k-points, spin-polarised): 38 s on 16 vCPUs (Intel Xeon).", "Together these used 19 vCPU-minutes."]}}